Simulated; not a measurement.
{"formula": "TiW2Ir9", "space_group": "P4/mmm", "property": "orbital make-up of the electronic states", "method": {"name": "r²SCAN, with Löwdin's projections of the states", "program": "our DFT code", "known_error": "In our tests on 61 crystals, our DFT code and VASP agreed within 0.05 eV on a centre and 1 point on a share nine times in ten, but another choice of orbitals often changes a share by 10 to 60% of itself, and typically moves a centre by 0.1 eV, or by 0.3 for an early metal's d and 0.7 for a metal's p."}, "notes": ["Our DFT code projects the states on free atoms' orbitals, made orthogonal by Löwdin's method, and our own script averages over energy, so counts and shares are approximate.", "A shell's centre is the mean energy of the middle 80% of its filled states, over all its element's atoms, and its marks are the means around their 10% and 90% points. Its count includes its share of the bonds, so a formally empty shell has one too.", "Energies are from the Fermi level, and states are counted down to −12 eV, or −17 for Ti 3d and W 5d. A shell may have gaps between its marks, so its centre is a mean and needn't be a level. Weight in a distant band can pull a mark far out, and the centre too.", "Densities of states are of both spins, and are converged to about 5%, except beside narrow peaks and in dips. Those at the Fermi level are averaged over about 0.1 eV, so beside a steep edge they take in its tail.", "The rest of the states lies in shells that aren't named, such as most elements' outer s, or in no orbital, as between the atoms. Most metals' empty p shells aren't projected on, so their neighbours' counts and shares take in part of that weight.", "These states are calculated without spin–orbit coupling, which would split Ir 5d and W 5d."], "structure": {"cell": {"a": 3.864, "c": 11.597}, "sites": [["Ti", "1a", 0, 0, 0], ["W", "2g", 0, 0, 0.3293], ["Ir", "1c", 0.5, 0.5, 0], ["Ir", "2e", 0, 0.5, 0.5], ["Ir", "2h", 0.5, 0.5, 0.3345], ["Ir", "4i", 0, 0.5, 0.1692]], "relaxed_in": "r²SCAN", "starting_structure": "a calculated one from the Alexandria database"}, "values": {"filled_shells": {"Ti 3d": {"electrons_per_atom": 2.8, "centre_eV": -3.05, "lower_mark_eV": -6.2, "upper_mark_eV": -1.0}, "W 5d": {"electrons_per_atom": 4.8, "centre_eV": -4.31, "lower_mark_eV": -7.2, "upper_mark_eV": -1.4}, "Ir 5d": {"electrons_per_atom": 7.9, "centre_eV": -3.95, "lower_mark_eV": -6.7, "upper_mark_eV": -1.3}}, "states_at_the_fermi_level_per_eV_per_atom": 0.38, "mean_states_per_eV_per_atom_in_ranges_from_the_fermi_level": {"−1.5 to 0 eV": 0.62, "−0.3 to 0 eV": 0.34, "0 to 0.3 eV": 0.45, "0 to 1.5 eV": 0.93}, "shares_at_the_fermi_level_percent": {"Ir 5d": 66, "W 5d": 20, "Ti 3d": 7, "the rest": 7}, "states_at_the_fermi_level_per_eV_per_atom_of_its_element": {"Ti 3d": 0.33, "W 5d": 0.45, "Ir 5d": 0.34}}, "ground_state": {"method": "r²SCAN", "program": "our DFT code", "energy_above_hull_meV_per_atom": 19, "magnetic_order": "none"}, "notes_on_the_results": {"notes": ["Within 1.5 eV of the Fermi level the density of states, per eV and atom and averaged over about 0.1 eV, is highest (1.32) at +1.45 eV. Within 1.5 eV of the Fermi level it is lowest (0.32) at −0.20 eV."]}, "run_times": {"this_property": ["Our DFT code, r²SCAN single point with density of states (12 atoms, 243 k-points, 1,734-point k-mesh for the density of states): 34 s on 16 vCPUs (Intel Xeon)."]}}